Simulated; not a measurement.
{"formula": "ZrO2", "space_group": "Pca2_1", "property": "point defect", "of": {"defect": "H on O's site", "site": ["O", "4a", 0.1342, 0.4323, 0.3582]}, "method": {"name": "r²SCAN supercell at one k-point, searched from several starting structures in PBEsol, corrected for its size, and set against HSE06's band edges, with the energies of the states that are stable or nearly so from a larger supercell of 192 atoms", "program": "VASP 6.6.1, with our DFT code for the band edges and the permittivity, and pydefect 0.10.1 for the correction", "known_error": "This sort of defect wasn't checked systematically, but donors' levels deeper than 0.1 eV were 0.4 eV from measured ones on average, and anion vacancies' 0.6 eV; formation energies were 0.5 eV off for Schottky and Frenkel pairs, nearly all in halides, and a like calculation of neutral oxygen vacancies was 0.8 eV off; those tests had no larger supercell."}, "notes": ["The remaining notes are on the crystal's structure and ground state.", "The gap in r²SCAN is typically 20 to 30% too narrow, by our tests."], "caution": "Some of these results are doubtful; see the notes after them.", "structure": {"cell": {"a": 5.287, "b": 5.073, "c": 5.098}, "sites": [["Zr", "4a", 0.0306, 0.2336, 0], ["O", "4a", 0.1342, 0.4323, 0.3582], ["O", "4a", 0.2294, 0.9637, 0.7512]], "relaxed_in": "r²SCAN", "starting_structure": "a calculated one from the Materials Project"}, "values": {"host_band_gap_eV": 5.5, "stable_charges": [1, 0, -1], "further_charges_may_be_stable": true, "transition_levels": [{"charges": "+1/0", "above_valence_band_eV": 4.74, "below_conduction_band_eV": 0.76, "kind": "electron localised at the defect"}, {"charges": "0/-1", "above_valence_band_eV": 4.82, "below_conduction_band_eV": 0.68}], "formation_energy_with_fermi_level_at_valence_band_top_eV": {"+1": -3.52, "0": 1.22, "-1": 6.04}, "formation_energy_with_fermi_level_in_mid_gap_eV": -0.77, "growth_for_these_energies": {"favours_the_defect": "most", "chemical_potentials_from_elements_at_0_K_eV": {"H": -0.73, "O": -5.37}, "in_equilibrium_with": ["solid ZrH₂ from the Materials Project"]}, "unpaired_electrons": {"+1": 0, "0": 1, "-1": 0}, "capture_of_a_carrier": {"charge_before": 0, "captures": "hole", "zero_phonon_line_eV": 4.74, "relaxation_energy_eV": 0.8, "mean_phonon_energy_meV": 65, "huang_rhys_factor": 12.4, "classical_barrier_to_nonradiative_capture_eV": 4.84, "emission_peak_if_radiative_eV": 3.94, "emission_width_at_300_K_eV": 0.58}}, "ground_state": {"method": "r²SCAN", "program": "our DFT code", "energy_above_hull_meV_per_atom": 17, "magnetic_order": "none"}, "notes_on_the_results": {"notes": ["Charges from +1 to −3 were calculated, in a supercell of 96 atoms whose images lie 10.6 Å apart. There, at one mean-value k-point, away from Γ, VASP relaxed 43 defect structures with PBEsol, and then, with r²SCAN, the best at each charge that the defect held. A relaxation stops, often at its first step in the second functional, once it is predicted to gain under 4 meV more in the first or 8 meV in the second, and that gain is counted. One that runs out of steps may have up to 50 meV left. The size correction (after Kumagai and Oba) uses a static permittivity of 22 to 28 by axis. Each of two sites of O had its own search through the charges. The numbers here are for the site O1, on which the defect costs least in r²SCAN, to within 0.05 eV, at a charge of 0.", "Aligned by the mean electrostatic potential, HSE06's valence-band top lies 0.73 eV below r²SCAN's, and its conduction-band bottom 0.38 eV above r²SCAN's, whose gap is 4.39 eV with the supercell's settings. Unless it is said below, a deep level stays put while those edges move, so its depth changes by that edge's shift.", "With r²SCAN, VASP also relaxed the states that are stable or nearly so in a larger supercell, of 192 atoms whose images lie 14.4 Å apart, and corrected them likewise. That changed their energies by 0.00 eV at +1, 0.00 eV at 0, 0.00 eV at 0 with the electron trapped, +0.01 eV at −1, +0.03 eV at −2 and +0.05 eV at −3. The results include those changes, while the structures, the relaxation that follows a capture and any other state's energy are the first cell's. Counting from the valence-band top, the first cell alone gave (+1/0) at 4.74 eV; (0/−1) at 4.81 eV; (−1/−2) at 4.93 eV; (−2/−3) at 5.12 eV. Not all of that is settled.", "At the level (+1/0) the electron is localised on a single Zr (one with 1 H and 6 O neighbours). Its energy is taken from the orbital that it fills, in the distorted cell with that orbital empty, since r²SCAN would spread it out, and moves with the conduction-band bottom from r²SCAN to HSE06.", "At a charge of +1, it has 3 Zr at 2.14 to 2.28 Å and 1 O at 2.45 Å, where O had 3 Zr at 2.04 to 2.16 Å and 1 O at 2.54 Å. At a charge of −1, it has 3 Zr at 2.03 to 2.29 Å, where O had 3 Zr at 2.04 to 2.16 Å, and lies 0.4 Å off the site. At a charge of −2, with one unpaired electron and 74% of the atoms' spin on two Zr, it has 3 Zr at 2.01 to 2.12 Å, where O had 3 Zr at 2.04 to 2.16 Å, and lies 0.5 Å off the site. At a charge of −3, it has 3 Zr at 1.99 to 2.12 Å, where O had 3 Zr at 2.04 to 2.16 Å, and lies 0.5 Å off the site. At a charge of 0 the defect has the localised electron. 56% of its orbital is on one Zr, with 8% on another Zr nearby. The first Zr's 6 bonds to O, of 2.11 to 2.22 Å, lengthen by between 0.02 and 0.14 Å, and its bond to H, of 2.14 Å, shortens by 0.07 Å.", "At a charge of 0 the defect can capture a hole from the valence-band top, which frees 4.74 eV. The atoms then move, by 2.1 amu^½ Å in mass-weighted distance, and give 0.80 eV to phonons, so the emission peaks at 3.94 eV. Of that relaxation, 0.29 eV is the correction for the cell's size, mostly for the ions' polarisation beyond it. The motion and its forces are only those within the cell. By the forces that set off that motion, the phonons' mean energy is 65 meV, and so the Huang–Rhys factor is 12. That makes the band 0.54 eV wide at half its height in the cold, and 0.58 eV at 300 K. The two states' parabolas cross 4.8 eV up, which is the classical barrier to capture without light. Any error in HSE06's gap passes into these energies. Stiff modes rule the phonons' mean energy, so the Huang–Rhys factor is a lower bound. The hole is taken from its band's edge, though by this method it first traps itself in this crystal, by 0.52 eV, which would lower the zero-phonon line by as much. In our tests in GaN, this method's emission peaks were 0.15 to 0.9 eV too low.", "The levels on the other site are only for information, and are from r²SCAN's energies in the first supercell, counted from HSE06's valence-band top. On O2 it costs 0.17 eV more in mid-gap, and has (+1/0) at 4.63 eV; (0/−1) at 4.73 eV.", "A charge more negative than −1 would be unusual for this defect, and isn't counted. Its last electrons may be trapped on the host's atoms beside it. By this method an electron also traps itself in the perfect crystal, by perhaps 0.28 eV, so no more than the rest of its depth binds it to the defect. Whether a charge more negative than −1 is stable isn't known, since that turns on an energy that this method can't give.", "These numbers aren't settled, and are only for information. With the Fermi level at the valence-band top, the formation energy came out at 10.98 eV at a charge of −2 and 16.13 eV at −3. Counted from the valence-band top, the runs put the level (−1/−2) at 4.95 eV and the level (−2/−3) at 5.14 eV.", "H₂ and O₂ are taken as no richer than at 1000 K and 1 bar, and all else is at 0 K. Steam and hydrogen's other gaseous compounds are counted only as solids at 0 K, so in a crystal that hydrogen reduces easily the true formation energy is higher. With the Fermi level less than 3.52 eV above the valence-band top its energy is below zero, so it would form until it had pushed the Fermi level back.", "The charge 0 is stable by only 0.04 eV, which is within this method's error, so it may not be stable at all. Only the nearest neighbours are listed, so longer bonds may be left out. An element's sites are numbered in the order in which the structure lists them. HSE06 often makes so wide a gap too narrow, by a few tenths of an eV or, in the widest, by over 2 eV, so levels may lie further from one edge or both than is given, and one just inside the true gap may be missed. The edges' error also passes into the formation energies of charged states, and of those with a shallow or localised carrier.", "The functionals r²SCAN and HSE06 agree that this defect can turn positive (a donor level) or negative (an acceptor level), but not on its charges: in r²SCAN it is stable at a charge of +1, 0 and −1; in HSE06 at +1 and −1. A level counts here however deep it is, and needn't dope the crystal. Further charges may be stable in each. No level has a value in two of them. These results aren't independent: the hybrid starts from r²SCAN's structures and spins and tries no other charge, and r²SCAN takes HSE06's band edges. The defect wasn't calculated in DD-RSH-CAM.", "The remaining notes are on the crystal's structure and ground state.", "The crystal lies 17 meV per atom above another structure of this formula, a measured one (COD 2300296) in space group P2_1/c."]}, "run_times": {"this_property": ["Our DFT code, r²SCAN single point (12 atoms, 72 k-points): 4 s on 4 vCPUs (AMD EPYC).", "Our DFT code, HSE06 single point with band energies (12 atoms, 36 k-points, bands at 8 k-points): 55 s on 16 vCPUs (Intel Xeon).", "Our DFT code, r²SCAN single point with band energies (12 atoms, 128 k-points, bands at 4 k-points): 6 s on 4 vCPUs (AMD EPYC).", "Our DFT code, r²SCAN DFPT Γ-point phonons, permittivity and Born charges with their ground state (12 atoms, 72 k-points, further k-points of its own for the field's response): 13 s on 16 vCPUs (AMD EPYC).", "pydefect, finite-size charge corrections, 53 runs: 2 to 3 s each on 4 vCPUs, summing to 1.9 min.", "Its runs, timed or not, include those on the perfect crystal, and any on an element, but not those behind its hull of competing phases."]}}